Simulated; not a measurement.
{"formula": "CeNi2Ge2", "space_group": "I4/mmm", "property": "Bader charges", "method": {"name": "r²SCAN, with Bader's analysis of the density", "program": "our DFT code", "known_error": "In our tests on over 100 crystals, our DFT code's and VASP's mean charges of an element differed by 0.01 e in the median, and by about 0.3 e at most, in perchlorates, where our DFT code's match a calculation with all the electrons."}, "notes": ["A Bader charge is not an oxidation state: in a salt it's usually smaller, and in an alloy it also counts how the atoms share the space.", "Our own script averages the atoms' charges, and gives any maximum of the density on a bond between two like atoms of a non-metal or metalloid to those atoms.", "Electrons between the atoms, as in an electride, count as an atom's unless the density has a maximum there.", "The remaining notes are on the crystal's structure and ground state.", "A real form can lie above another if it is made at high pressure or temperature. DFT can also misrank two forms, as r²SCAN puts rutile above anatase, and hcp Co above bcc.", "r²SCAN leaves the 4f electron of trivalent Ce at the Fermi level, which can make an insulator a metal. A partly filled 4f shell has several states in r²SCAN, and a calculation can end in one that is up to 0.1 eV per atom above the lowest.", "r²SCAN can give a metal moments that are too large, or that the real one lacks, and can choose the wrong order."], "caution": "The crystal's structure or ground state is in some doubt; see the notes after the results.", "structure": {"cell": {"a": 4.151, "c": 9.668}, "sites": [["Ce", "2a", 0, 0, 0], ["Ni", "4d", 0, 0.5, 0.25], ["Ge", "4e", 0, 0, 0.3668]], "relaxed_in": "r²SCAN", "starting_structure": "a calculated one from the Materials Project"}, "values": {"mean_charges_e": {"Ce": 1.54, "Ni": -0.33, "Ge": -0.44}, "mean_basin_volumes_Å3": {"Ce": 19.9, "Ni": 13.9, "Ge": 17.9}}, "ground_state": {"method": "r²SCAN", "program": "our DFT code", "energy_above_hull_meV_per_atom": 18, "magnetic_order": "antiferromagnetic"}, "notes_on_the_results": {"notes": ["The remaining notes are on the crystal's structure and ground state.", "The crystal lies 18 meV per atom above another structure of this formula, one built by analogy with a form of CePt₂Ge₂, in space group P4/nmm."]}, "run_times": {"this_property": ["Our DFT code, r²SCAN single point with Bader charges (10 atoms, 576 k-points, spin-polarised): 32 s on 16 vCPUs (AMD EPYC)."]}}